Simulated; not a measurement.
{"formula": "Fr3(B12H12)I", "space_group": "R-3m", "property": "band gap", "method": {"name": "HSE06, without phonons or spin–orbit coupling, but for the values that name the coupling", "program": "dft"}, "notes": ["The change that spin–orbit coupling makes to the gap is from HSE06 made self-consistent with it.", "The remaining notes are on the crystal's structure and ground state.", "Nearly all the compounds of Fr from which the hull is built are copies of like elements' compounds, so a missing competing phase is likelier than usual."], "structure": {"cell": {"a": 10.9, "c": 12.188}, "sites": [["Fr", "9d", 0.5, 0, 0.5], ["B", "18h", 0.0543, 0.9457, 0.3897], ["B", "18h", 0.088, 0.912, 0.5261], ["H", "18h", 0.0933, 0.9067, 0.312], ["H", "18h", 0.1504, 0.8496, 0.5451], ["I", "3a", 0, 0, 0]], "relaxed_in": "r²SCAN", "starting_structure": "a guess, made by putting other elements into another crystal's structure, with its cell estimated from like compounds, by learned potentials and a fit to DFT's volumes"}, "values": {"band_gap_eV": 5.28, "gap_type": "direct", "valence_top_at": "Γ", "conduction_bottom_at": "Γ", "least_direct_gap_eV": 5.28, "band_gap_with_spin_orbit_eV": 5.0, "least_direct_gap_with_spin_orbit_eV": 5.0}, "ground_state": {"method": "r²SCAN", "program": "dft", "energy_above_hull_meV_per_atom": 0, "band_gap_eV": 4.75, "band_gap_with_spin_orbit_eV": 4.49, "magnetic_order": "none"}, "notes_on_the_results": {"on_the_method": {"known_error": "In our tests on ten ionic halides to which it gave 4 to 6 eV, HSE06 was 1.1 to 2.6 eV narrower than the measured band gap."}}, "run_times": {"this_property": ["HSE06 single point with band energies (28 atoms, 3×3×3 k-mesh, bands at 2 k-points): 15 s on 32 vCPUs (AMD EPYC).", "HSE06 single point (28 atoms, 3×3×3 k-mesh): 11 s on 16 vCPUs (AMD EPYC).", "HSE06+SOC single point (28 atoms, 3×3×3 k-mesh): 12 min on 32 vCPUs (AMD EPYC).", "Together these used 6.8 vCPU-hours."]}}